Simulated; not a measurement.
{"step": "Mo(PhMe)2* + O* → Mo(PhMe)* + cyclo[C(CH3)(O)CHCHCHCHCH]*", "covered_by": "O*, 16 in the cell, or 9.1 a nm²", "abbreviations": {"PhMe": "toluene, C7H8"}, "face": "Mo(110)", "about": "Part of a network of reactions for the thermal atomic layer deposition of Mo on itself. The slab was cut from the crystal at rev-vdW-DF2's lattice (a = 3.149 Å), and is 6.7 Å thick, with its lowest 50% of atoms held. In rev-vdW-DF2's tests of this slab with Cl, CO and an adatom, a finer k-mesh than the energies' moved an energy of adsorption by up to 0.03 eV (1.5%), a wider cell (where the site was the same) by 0.02 eV (0.8%), and more held layers by 0.02 eV (0.9%), where the percentages are of those energies' mean size. ", "method": "Plane-wave PAW DFT in our DFT code. rev-vdW-DF2 made the structures and vibrations, from starts that learned potentials proposed, and r²SCAN+rVV10, optB88-vdW and RPBE are single points on those structures. optB88-vdW is close kin to rev-vdW-DF2, so their agreement shows little. RPBE has no dispersion, so it binds large fragments too weakly, to the slab and to each other. A star marks what is adsorbed. Energies are electronic, with no zero-point energy unless they say so. PET-MAD ran with D3 dispersion. The slab is Mo100, with its lowest 50 atoms held, in a cell of 1.75 nm² by 27.5 Å, with a dipole correction. Its k-mesh is 2×2 shifted for structures and 3×3 for energies, which are extrapolated from a Gaussian smearing of 0.2 eV. Each energy had a search for lower electronic states. rev-vdW-DF2's also tested for a magnet, and the other methods have spin only where it found one. In a bond or a structure the slab's atoms are marked (s) and the layer's (l), and z is from the slab's highest atom under the layer alone. Atoms count as bonded within 1.22 times the sum of their covalent radii plus 0.1 Å, and hollows of different stacking aren't told apart. Wavenumbers are with the slab held still, so by the reduced mass the stretch of a bond to one of its atoms is too low, by up to about half where that atom is much the lighter. The layer is held still too, so the stretch of a heavy atom's bond to one of its light atoms can be several times too low. The layer's copies are spectators, and whatever the equation names is added to them. Every structure has that same count, which stay whole on the slab but are arranged anew, and its energy is taken against the layer alone, as its own search arranged it, which needn't be the lowest way. What is added can squeeze the spectators into the rest of a small cell, which can cost more than on a wide face at this coverage. Only a metal atom that is added, bare or in a complex, may bond to spectators, and not if one of its ligands is their like. Any other bond to one counts as another species, and so as another step. Whether such a layer would form, or last at a process's temperature, isn't tested here. Each reactant and product is at its lowest found, in a cell of its own with the whole layer. But Mo(PhMe)2* was sought by landing the free molecule, so a lower form may lie behind a barrier. A path may pass through such a form, and the values still count from the given one.", "the_layer_alone_in_rev-vdW-DF2": {"copies_by_their_bonds": {"O to 3 Mo": 15, "O to 4 Mo": 1}}, "search": "The learned potential PET-MAD began 64 scans, and refined the lowest. DFT tried 2 of its lowest paths, and a lower one may exist. Moves between sites, of the spectators too, are taken to be faster than the step.", "known_errors": ["Against 15 barriers of small molecules on Ru, Rh, Ir and NiAl, derived from measurements (three are those of functionals that match molecular beams, one of them RPBE), the mean absolute error was 0.41 eV (46% of the mean size) in rev-vdW-DF2, 0.50 (55%) in r²SCAN+rVV10, 0.35 (39%) in optB88-vdW and 0.16 (18%) in RPBE. On average rev-vdW-DF2 put the 7 from the gas 0.56 eV (77%) too low, the 5 splittings on the surface 0.29 eV (31%) too low and the 3 recombinations 0.28 eV (22%) too high. In rev-vdW-DF2, 29 differences between them of over 0.2 eV (0.87 on average) were 58% off, and 86% had the right sign. So rev-vdW-DF2 missed our pass mark (0.2 eV and 25%, with differences under 50% off and 85% right in sign). RPBE met it. Trends between faces are barely tested. No measured case had a halogen, a precursor or a large ligand, or was on Mo or a silicide.", "In all 26 whole reactions that were checked against tabulated enthalpies (of metal halides, carbonyls and RuO₄), all four methods put the way from the gaseous precursor to the film too far uphill, by a mean 1.6 to 1.9 eV a molecule (47% to 57% of the mean size). Their spread doesn't show this error, and how it's shared among the steps is unknown.", "That check is of clean faces. Among spectators only two values were checked, water's binding among O on Ru and CO's barrier to burning among O on Rh (with 0.44 of a layer, against the measured 0.5), and the mean absolute error was 0.18 eV (20% of the mean size) in rev-vdW-DF2, 0.33 (37%) in r²SCAN+rVV10, 0.18 (21%) in optB88-vdW and 0.27 (30%) in RPBE. These are too few for a pass.", "A lower arrangement may exist. A fragment that is no step's reactant has seldom had such a start.", "Of 161 random states and tops on covered faces, a search twice as long from another seed found one lower by over 0.1 eV for 29 (18%), by 1.12 eV at most, and only a higher one for 25. It found one for 1 of the 2 that had none.", "In 14 random cases with no spin in the narrower cells, VASP's r²SCAN+rVV10 gave the saddles' heights over their two ends within 0.008 eV of this program's on average (1.0% of their mean size), and 0.04 eV at worst."], "outcome": "On the lowest proposed path DFT couldn't converge this step's saddle, so the barrier is only an estimate, which may be too high or too low. The top is no stationary point: DFT relaxed it with its reacting coordinates held where PET-MAD's path was highest, and with springs on any other bond within the adsorbate that was about to part. Its distances from the slab were held too, as a first relaxation slid away from that point or was otherwise unsound. ", "in_rev-vdW-DF2": {"apart": {"Mo(PhMe)2*": "no bond to the slab", "O*": "O to 3 Mo", "Mo(PhMe)*": "Mo to 4 Mo; Mo to a spectator's O (×2)"}, "at_the_top": {"bonds_to_the_slab_Å": {"C28–Mo(s)": [2.44, 2.56], "C30–Mo(s)": [2.56], "O32–Mo(s)": [2.0, 2.01, 2.07]}, "own_bonds_Å": {"Mo1–C6": 2.2, "C2–C6": 1.5, "Mo1–C7": 2.18, "C6–C7": 1.44, "Mo1–C9": 2.21, "C7–C9": 1.43, "Mo1–C11": 2.2, "C9–C11": 1.43, "Mo1–C13": 2.17, "C11–C13": 1.44, "Mo1–C15": 2.19, "C6–C15": 1.44, "C13–C15": 1.43, "C17–C21": 1.5, "C21–C22": 1.43, "C22–C24": 1.38, "Mo1–C26": 2.3, "C24–C26": 1.42, "Mo1–C28": 2.43, "C26–C28": 1.47, "C21–C30": 1.41, "C28–C30": 1.47}, "bader_charge_e": -0.71, "bader_charges_e": {"Mo1": 1.15, "C2": 0.03, "C6": -0.1, "C7": -0.16, "C9": -0.15, "C11": -0.14, "C13": -0.14, "C15": -0.15, "C17": 0.03, "C21": -0.02, "C22": -0.03, "C24": -0.02, "C26": -0.23, "C28": -0.34, "C30": -0.19, "O32": -1.07}, "work_function_eV": {"the_layer_alone": 5.62, "with_it": 4.19}, "wavenumbers_cm-1": "65i 28 42 54 69 74 85 105 118 174 176 196 213 231 262 271 314 349 361 368 395 401 409 421 436 454 479 503 529 543 568 579 595 614 718 746 762 786 794 811 823 833 845 870 899 911 932 953 957 967 972 984 1008 1015 1036 1039 1085 1106 1115 1143 1169 1186 1234 1266 1283 1320 1357 1361 1367 1380 1397 1409 1416 1426 1432 1440 1456 1456 1469 1519 2556 2930 2932 2978 2989 3027 3040 3068 3078 3080 3083 3090 3091 3108 3109 3109", "to_the_nearest_spectators_Å": ["H16–O(l) 2.05", "H31–O(l) 2.27", "H27–O(l) 2.36"]}}, "notes": ["Mo(PhMe)2* is bound differently on the clean face (C to 1 Mo (×3); C to 3 Mo; C to 2 Mo), so the two faces' values are of unlike states.", "Mo(PhMe)* is bound differently on the clean face (Mo to 4 Mo; C to 1 Mo (×4); C to 2 Mo (×2)), so the two faces' values are of unlike states.", "Some of the clean face's values are from a cell of another width.", "The clean face's top is no saddle."], "doubts": ["Some of these results are doubtful; see the notes after them."], "notes_on_the_results": {"doubts": ["Mo(PhMe)2* has no bond to the surface, but a Bader charge of +0.68 e in rev-vdW-DF2. The energy of such a transfer of charge depends on the cell's area, and these functionals tend to overstate it.", "Mo(PhMe)* on the clean face has a ring that lies on the slab, and holds its Mo by only one carbon, so it's well on the way to splitting."]}, "run_times": ["a search for a fragment's layers with the learned potential PET-MAD (137 atoms): 3,365 s on 16 vCPUs (AMD EPYC).", "anneals by molecular dynamics, and relaxations with a learned potential, and not DFT (116 atoms): 121 s on one shared H100.", "relaxations with a learned potential, and not DFT (116 atoms): 2 s on one shared H100.", "rev-vdW-DF2 relaxation of a slab in our DFT code, 4 runs (116 atoms): 97 to 156 s each on 16 vCPUs (AMD EPYC).", "rev-vdW-DF2 single point on a slab in our DFT code, with a search for lower electronic states, 2 runs (116 atoms): 69 to 389 s each on 16 vCPUs (AMD EPYC).", "a search for a fragment's poses with the learned potential PET-MAD (131 atoms): 1,387 s on 16 vCPUs (AMD EPYC).", "a search for a step's saddles with the learned potential PET-MAD, 2 runs (132 to 148 atoms): 7,605 to 7,737 s each on 16 vCPUs (AMD EPYC).", "a search for a fragment's poses among spectators with the learned potential PET-MAD (147 atoms): 505 s on 16 vCPUs (Intel Xeon).", "rev-vdW-DF2 search for a saddle and its ends in our DFT code, with the learned potential PET-MAD choosing the steps (148 atoms): 11,673 s on 16 vCPUs (AMD EPYC).", "a run of our DFT code that needed more memory, 2 runs (116 to 148 atoms): 295 to 367 s each on 16 vCPUs (AMD EPYC, Intel Xeon).", "rev-vdW-DF2 single point on a slab in our DFT code, with a search for lower electronic states, 2 runs (116 to 148 atoms): 346 to 550 s each on 32 vCPUs (AMD EPYC).", "r²SCAN+rVV10 single point on a slab in our DFT code, with a search for lower electronic states, 2 runs (116 to 148 atoms): 479 to 806 s each on 16 vCPUs (AMD EPYC, Intel Xeon).", "optB88-vdW single point on a slab in our DFT code, with a search for lower electronic states, 2 runs (116 to 148 atoms): 127 to 153 s each on 16 vCPUs (AMD EPYC).", "RPBE single point on a slab in our DFT code, with a search for lower electronic states, 2 runs (116 to 148 atoms): 109 to 114 s each on 16 vCPUs (AMD EPYC).", "rev-vdW-DF2 relaxation of a held top in our DFT code, with the learned potential PET-MAD choosing the steps (148 atoms): 330 s on 16 vCPUs (Intel Xeon).", "rev-vdW-DF2 force constants of an adsorbate by finite differences in our DFT code, 6 runs (148 atoms): 1,329 to 4,100 s each on 16 vCPUs (AMD EPYC, Intel Xeon)."]}